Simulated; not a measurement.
{"formula": "Sr6Sb2AsP", "space_group": "P2_1/c", "property": "Bader charges", "method": {"name": "r²SCAN+rVV10, with Bader's analysis of the density", "program": "our DFT code", "known_error": "In our tests on over 100 crystals, our DFT code's and VASP's mean charges of an element differed by 0.01 e in the median, and by about 0.3 e at most, in perchlorates, where our DFT code's match a calculation with all the electrons."}, "notes": ["A Bader charge is not an oxidation state: in a salt it's usually smaller, and in an alloy it also counts how the atoms share the space.", "Our own script averages the atoms' charges, and gives any maximum of the density on a bond between two like atoms of a non-metal or metalloid to those atoms.", "The values leave out spin–orbit coupling.", "The remaining notes are on the crystal's structure and ground state.", "The gap in r²SCAN+rVV10 is typically 20 to 30% too narrow, by our tests."], "structure": {"cell": {"a": 7.85, "b": 8.362, "c": 13.678, "beta": 125}, "sites": [["Sr", "4e", 0.1308, 0.1908, 0.4391], ["Sr", "4e", 0.2513, 0.6953, 0.4381], ["Sr", "4e", 0.3758, 0.0548, 0.2524], ["Sb", "4e", 0.227, 0.074, 0.7498], ["As", "2a", 0, 0, 0], ["P", "2d", 0.5, 0, 0.5]], "relaxed_in": "r²SCAN+rVV10", "starting_structure": "a calculated one from the Alexandria database"}, "values": {"mean_charges_e": {"Sr": 1.4, "Sb": -2.09, "As": -2.09, "P": -2.12}, "mean_basin_volumes_Å3": {"Sr": 23.2, "Sb": 67.2, "As": 48.6, "P": 45.3}}, "ground_state": {"method": "r²SCAN+rVV10", "program": "our DFT code", "energy_above_hull_meV_per_atom": 10, "magnetic_order": "none"}, "run_times": {"this_property": ["Our DFT code, r²SCAN+rVV10 single point with Bader charges (20 atoms, 60 k-points): 30 s on 16 vCPUs (AMD EPYC)."]}}